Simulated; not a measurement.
{"material": "ScRu", "space_group": "Pm-3m (221)", "method": "Plane-wave PAW DFT in our DFT code, on a perfect, fully ordered crystal, which may really be disordered, or stable only at another pressure or temperature. The main method, r²SCAN, relaxed it at 0 K within its space group, and searched its primitive cell for a lower electronic or magnetic state. Its Fermi surface is in r²SCAN, PBEsol, LAK (the meta-GGA of Lebeda, Aschebrock and Kümmel), HSE06 and r²SCAN with spin–orbit coupling, all from that structure and any moments, with no further search. Spin–orbit coupling is left out unless it's named. The interpolated bands were cut into sheets at a row of energies, for a thermal mean at 295 K, and Chambers's formula was summed over the electrons' semiclassical orbits on them, without magnetic breakdown. Except in any section on phonons, the scattering isn't calculated. Every state is assumed to have either the same mean free path λ or the same relaxation time, whose size then cancels from the weak-field Hall coefficient.", "definitions": "The Hall tensor R is that of E = (R B) × J, and is negative for electrons. Its mean is a third of its trace. The Hall density is 1/|eR|, from that mean, and counts the carriers only for a single round pocket. ρλ is the resistivity times an equal path, and its mean is that of the mean conductivity. The Hall mobility is the size of the mean R over the mean resistivity, so in an anisotropic metal it mixes directions. It's left out where the anisotropy is extreme, or puts it above the mobility for every choice of axes. The ballistic conductance is per area of the named plane. x lies along a, y in the plane of a and b, and z at right angles to both.", "tests": "Our tests, as shares of a Hall tensor's largest component (or of 0.5e-10 m³/C, if that is more), for assumed scattering: in the main method, finer meshes and sheets moved about 4,000 metals' tensors at 0 K by a median 0.3%, about one in 100 by over 10%, and the worst by 56%. Our own sum over the triangles stands in for the orbits where the usual sheets failed, where ρλ differs over tenfold between directions, or where the tensors at 0 and 295 K lie very far apart. In PBEsol, VASP with BoltzTraP2 repeated 131 cells of up to 8 atoms within a median 2.5% for equal paths and 5% for equal times, though a tenth were over about 20% off, and the worst 73%. The finer settings moved the mean transverse magnetoresistance at 100 T nm by a median 0.3% of itself and up to 20%, where it's over 0.001%. HSE06's k-mesh is twice as coarse as the others', and neither it nor the phonons' meshes were tested.", "lab_check": "Our Hall coefficients missed their lab check, which was fixed beforehand for equal paths. In 15 nonmagnetic compounds at room temperature, two of them silicides and none an aluminide, the main method's differed from the measured ones by a median 59%, with one sign wrong, and 5 of 14 elements' signs were wrong too. For equal times the compounds' differed by 57%, with no sign wrong. With the phonons' own scattering they differed by 39%, with no sign wrong, in the 14 that gave a value. Most of the measurements are of films or were read off figures, and three doubtful ones were left out. Other studies of three of our worst misses, which we looked for only afterwards, differ from those used by up to tenfold and lie nearer to ours, so these figures may overstate our errors up to twofold.", "series": ["Crystals in Pm-3m with 1 Ru and 1 X in the primitive cell: Hall coefficients", "Crystals in Pm-3m with 1 Sc and 1 X in the primitive cell: Hall coefficients"], "doubts": ["Some of these results are doubtful; see the notes after them."], "with_the_phonons'_scattering": {"method": "The linearised Boltzmann equation was solved at 295 K, at each functional's own 0 K lattice and without spin–orbit coupling, with harmonic phonons and their couplings from density-functional perturbation theory. It leaves out thermal expansion, anharmonicity, defects and all other scattering. The mean free path is ρλ over the resistivity, averaged over three axes.", "by_method": {"r²SCAN": {"Hall_coefficient_1e-10_m3_C": 0.779, "resistivity_uohm_cm": 6.72, "mean_free_path_nm": 9.69, "Hall_mobility_cm2_V_s": 12.0, "cell_lengths_A": [3.193, 3.193, 3.193]}, "PBEsol": {"Hall_coefficient_1e-10_m3_C": 0.86, "resistivity_uohm_cm": 8.13, "mean_free_path_nm": 7.53, "Hall_mobility_cm2_V_s": 11.0, "cell_lengths_A": [3.167, 3.167, 3.167]}, "RPBE": {"Hall_coefficient_1e-10_m3_C": 0.877, "resistivity_uohm_cm": 8.58, "mean_free_path_nm": 7.49, "Hall_mobility_cm2_V_s": 10.0, "cell_lengths_A": [3.238, 3.238, 3.238]}}, "the_resistivity's_lab_check": "This method missed its lab check. At room temperature the main method differed from the measured phonon-limited resistivities of 10 compounds by a factor of 1.6 on average (7 too low). Studies of one compound can differ by 70%. It differed from 16 less certain values, most of which include defects' resistance, by a factor of 1.9 on average (15 too low)."}, "Hall_coefficient_at_295_K_for_assumed_scattering_1e-10_m3_C": {"r²SCAN": {"equal_mean_free_paths": 0.904, "equal_relaxation_times": 0.452}, "PBEsol": {"equal_mean_free_paths": 0.929, "equal_relaxation_times": 0.458}, "LAK": {"equal_mean_free_paths": 0.883, "equal_relaxation_times": 0.477}, "HSE06": {"equal_mean_free_paths": 0.629, "equal_relaxation_times": 0.495}, "r²SCAN with spin–orbit coupling": {"equal_mean_free_paths": 0.895, "equal_relaxation_times": 0.469}}, "its_mean_for_equal_paths": {"sign": "All 5 methods with a value have it positive, though they share that assumption.", "range_across_methods_1e-10_m3_C": 0.3, "as_percent_of_their_mean_size": 35.0}, "from_that_mean": {"r²SCAN": {"sign": "as of holes", "Hall_density_1e22_per_cm3": 6.9, "Hall_density_per_atom": 1.12, "Hall_mobility_for_each_nm_of_path_cm2_V_s": 1.39}, "PBEsol": {"sign": "as of holes", "Hall_density_1e22_per_cm3": 6.72, "Hall_density_per_atom": 1.09, "Hall_mobility_for_each_nm_of_path_cm2_V_s": 1.5}, "LAK": {"sign": "as of holes", "Hall_density_1e22_per_cm3": 7.07, "Hall_density_per_atom": 1.15, "Hall_mobility_for_each_nm_of_path_cm2_V_s": 1.31}, "HSE06": {"sign": "as of holes", "Hall_density_1e22_per_cm3": 9.93, "Hall_density_per_atom": 1.62, "Hall_mobility_for_each_nm_of_path_cm2_V_s": 0.865}, "r²SCAN with spin–orbit coupling": {"sign": "as of holes", "Hall_density_1e22_per_cm3": 6.97, "Hall_density_per_atom": 1.14, "Hall_mobility_for_each_nm_of_path_cm2_V_s": 1.35}}, "by_band_in_r²SCAN_for_equal_paths": {"about": "The bands near the Fermi level, upwards in energy, but for those with next to no part. Two that a screw axis sticks together on a face of the zone count as one.", "bands": [{"percent_of_the_conductivity": 0.6, "part_of_the_mean_Hall_coefficient_1e-10_m3_C": 0.064}, {"percent_of_the_conductivity": 32.8, "part_of_the_mean_Hall_coefficient_1e-10_m3_C": 0.692}, {"percent_of_the_conductivity": 66.6, "part_of_the_mean_Hall_coefficient_1e-10_m3_C": 0.148}]}, "magnetoresistance": {"about": "The rise of the resistivity in a field, in % and to no finer than 0.001, for equal paths. It depends only on the field times the path. A mean is over fields and currents along x, y and z. These values have no lab check.", "transverse_mean": {"r²SCAN": {"100 T nm": 0.81, "1000 T nm": 21.0}, "PBEsol": {"100 T nm": 0.71, "1000 T nm": 21.0}, "LAK": {"100 T nm": 0.93, "1000 T nm": 22.0}, "HSE06": {"100 T nm": 0.88, "1000 T nm": 19.0}, "r²SCAN with spin–orbit coupling": {"100 T nm": 0.54, "1000 T nm": 20.0}}, "longitudinal_mean": {"r²SCAN": {"100 T nm": 0.17, "1000 T nm": 5.5}, "PBEsol": {"100 T nm": 0.2, "1000 T nm": 6.3}, "LAK": {"100 T nm": 0.2, "1000 T nm": 5.7}, "HSE06": {"100 T nm": 0.14, "1000 T nm": 5.0}, "r²SCAN with spin–orbit coupling": {"100 T nm": 0.11, "1000 T nm": 4.8}}}, "Fermi_surface": {"r²SCAN": {"rho_lambda_1e-16_ohm_m2": 6.52, "mean_speed_1e5_m_s": 7.66, "ballistic_conductance_1e15_S_m2": {"(001)": 1.03, "(110)": 1.17, "(111)": 1.22}}, "PBEsol": {"rho_lambda_1e-16_ohm_m2": 6.2, "mean_speed_1e5_m_s": 6.97, "ballistic_conductance_1e15_S_m2": {"(001)": 1.1, "(110)": 1.23, "(111)": 1.27}}, "LAK": {"rho_lambda_1e-16_ohm_m2": 6.72, "mean_speed_1e5_m_s": 7.81, "ballistic_conductance_1e15_S_m2": {"(001)": 1.0, "(110)": 1.14, "(111)": 1.19}}, "HSE06": {"rho_lambda_1e-16_ohm_m2": 7.26, "mean_speed_1e5_m_s": 9.45, "ballistic_conductance_1e15_S_m2": {"(001)": 0.916, "(110)": 1.05, "(111)": 1.1}}, "r²SCAN with spin–orbit coupling": {"rho_lambda_1e-16_ohm_m2": 6.62, "mean_speed_1e5_m_s": 7.52, "ballistic_conductance_1e15_S_m2": {"(001)": 1.03, "(110)": 1.15, "(111)": 1.2}}}, "at_0_K": {"Hall_coefficient_1e-10_m3_C": {"r²SCAN": {"equal_mean_free_paths": 0.905, "equal_relaxation_times": 0.451}}, "largest_change_of_a_component_with_finer_meshes_and_sheets_in_r²SCAN": {"equal_mean_free_paths": {"1e-10_m3_C": 0.001, "percent_of_the_largest_component": 0.1}, "equal_relaxation_times": {"1e-10_m3_C": 0.001, "percent_of_the_largest_component": 0.1}}}, "copper_calculated_likewise": {"Hall_coefficient_at_295_K_1e-10_m3_C": {"with_the_phonons'_scattering": {"r²SCAN": -0.399, "PBEsol": -0.389, "RPBE": -0.477}, "equal_mean_free_paths": {"r²SCAN": -0.357, "PBEsol": -0.358, "LAK": -0.35, "HSE06": -0.375}, "equal_relaxation_times": {"r²SCAN": -0.452, "PBEsol": -0.453, "LAK": -0.444, "HSE06": -0.472}}, "transverse_magnetoresistance_at_100_T_nm_percent": {"r²SCAN": 0.027, "PBEsol": 0.027, "LAK": 0.027, "HSE06": 0.028}}, "structure_in_r²SCAN": {"conventional_cell": {"lengths_A": [3.1935, 3.1935, 3.1935], "angles_deg": [90.0, 90.0, 90.0]}, "primitive_vectors_A": [[3.1935, 0.0, 0.0], [0.0, 3.1935, 0.0], [0.0, 0.0, 3.1935]], "fractional_sites": [["Sc", 0.0, 0.0, 0.0], ["Ru", 0.5, 0.5, 0.5]]}, "notes_on_the_results": {"doubts": ["In HSE06 the program warned of a possible lower state, with a gap or unpaired spins, though true metals can get that warning too. None was searched for."]}, "run_times": ["r²SCAN relaxation of the crystal, with a search for lower electronic states, in our DFT code (2 atoms): 21 s on 32 vCPUs (Intel Xeon).", "r²SCAN Fermi sheets at 295 K, with their orbits in a magnetic field, in our DFT code (2 atoms): 99 s on 16 vCPUs (AMD EPYC).", "r²SCAN Fermi sheets at 0 K, with their orbits in a magnetic field, in our DFT code, 2 runs (2 atoms): 11 to 14 s each on 16 vCPUs (AMD EPYC, Intel Xeon).", "PBEsol Fermi sheets at 295 K, with their orbits in a magnetic field, in our DFT code (2 atoms): 50 s on 16 vCPUs (AMD EPYC).", "LAK Fermi sheets at 295 K, with their orbits in a magnetic field, in our DFT code (2 atoms): 121 s on 16 vCPUs (AMD EPYC 9755).", "HSE06 Fermi sheets at 295 K, with their orbits in a magnetic field, in our DFT code (2 atoms): 113 s on 16 vCPUs (AMD EPYC 9755).", "r²SCAN with spin–orbit coupling Fermi sheets at 295 K, with their orbits in a magnetic field, in our DFT code (2 atoms): 98 s on 16 vCPUs (Intel Xeon).", "r²SCAN phonons and their Hall coefficient, in our DFT code (2 atoms): 194 s on 32 vCPUs (AMD EPYC 9755).", "PBEsol relaxation of the crystal, with a search for lower electronic states, in our DFT code (2 atoms): 17 s on 32 vCPUs (Intel Xeon).", "PBEsol phonons and their Hall coefficient, in our DFT code (2 atoms): 151 s on 32 vCPUs (Intel Xeon).", "RPBE relaxation of the crystal, with a search for lower electronic states, in our DFT code (2 atoms): 35 s on 32 vCPUs (Intel Xeon).", "RPBE phonons and their Hall coefficient, in our DFT code (2 atoms): 158 s on 32 vCPUs (AMD EPYC 9755)."]}